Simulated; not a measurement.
{"formula": "K3Hg4", "space_group": "Immm", "property": "orbital make-up of the electronic states", "method": {"name": "r²SCAN, with Löwdin's projections of the states", "program": "our DFT code", "known_error": "In our tests on 61 crystals, our DFT code and VASP agreed within 0.05 eV on a centre and 1 point on a share nine times in ten, but another choice of orbitals often changes a share by 10 to 60% of itself, and typically moves a centre by 0.1 eV, or by 0.3 for an early metal's d and 0.7 for a metal's p."}, "notes": ["Our DFT code projects the states on free atoms' orbitals, made orthogonal by Löwdin's method, and our own script averages over energy, so counts and shares are approximate.", "A shell's centre is the mean energy of the middle 80% of its filled states, over all its element's atoms, and its marks are the means around their 10% and 90% points. Its count includes its share of the bonds, so a formally empty shell has one too.", "Energies are from the Fermi level, and states are counted down to −17 eV. A shell may have gaps between its marks, so its centre is a mean and needn't be a level. Weight in a distant band can pull a mark far out, and the centre too.", "Densities of states are of both spins, and are converged to about 5%, except beside narrow peaks and in dips. Those at the Fermi level are averaged over about 0.1 eV, so beside a steep edge they take in its tail.", "The empty d shell of K isn't projected on, though those of Ca, Sr and Ba are. So the other atoms' figures take in part of that weight, and can read up to about a fifth higher than they would beside one of those three.", "These states are calculated without spin–orbit coupling, which would split Hg 5d."], "caution": "Some of these results are doubtful; see the notes after them.", "structure": {"cell": {"a": 4.739, "b": 4.962, "c": 21.757}, "sites": [["K", "2a", 0, 0, 0], ["K", "4j", 0.5, 0, 0.3121], ["Hg", "4i", 0, 0, 0.4323], ["Hg", "4j", 0.5, 0, 0.1442]], "relaxed_in": "r²SCAN", "starting_structure": "a calculated one from the Alexandria database"}, "values": {"filled_shells": {"K 3p": {"electrons_per_atom": 6.0, "centre_eV": -15.58, "lower_mark_eV": -15.7, "upper_mark_eV": -15.5}, "Hg 5d": {"electrons_per_atom": 10.0, "centre_eV": -7.63, "lower_mark_eV": -8.2, "upper_mark_eV": -7.1}}, "states_at_the_fermi_level_per_eV_per_atom": 0.5, "mean_states_per_eV_per_atom_in_ranges_from_the_fermi_level": {"−1.5 to 0 eV": 0.29, "−0.3 to 0 eV": 0.48, "0 to 0.3 eV": 0.5, "0 to 1.5 eV": 0.6}, "shares_at_the_fermi_level_percent": {"Hg 5d": 1, "the rest": 99}, "states_at_the_fermi_level_per_eV_per_atom_of_its_element": {"Hg 5d": 0.005}}, "ground_state": {"method": "r²SCAN", "program": "our DFT code", "energy_above_hull_meV_per_atom": 14, "magnetic_order": "none"}, "notes_on_the_results": {"notes": ["Within 1.5 eV of the Fermi level the density of states, per eV and atom and averaged over about 0.1 eV, is highest (0.80) at +0.75 eV. Within 1.5 eV of the Fermi level it is lowest (0.048) at −1.45 eV.", "The rest of the states lies in shells that aren't named, such as most elements' outer s, or in no orbital, as between the atoms. At the Fermi level it is so large that the named shells are a poor description. Most metals' empty p shells aren't projected on, so their neighbours' counts and shares take in part of that weight."]}, "run_times": {"this_property": ["Our DFT code, r²SCAN single point with density of states (7 atoms, 8×8×8 k-mesh, 14×14×14 k-mesh for the density of states): 21 s on 16 vCPUs (AMD EPYC)."]}}